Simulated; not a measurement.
{"film": "amorphous In–Ga–Zn oxide (In:Ga:Zn = 1:2:1)", "defect": "one H in an oxygen vacancy", "method": "Plane-wave PAW DFT in VASP 6.6.1, with the potentials In_d, Ga_d_GW, Zn, O and H, at 450 eV, in a periodic amorphous cell of about 72 metal atoms, made self-consistent at the one k-point (¼, ¼, ¼). Each run begins with a rough one in PBEsol, which in a charged cell gives a BRMIX warning, as it starts from neutral atoms. Every run is a single point at a structure that r²SCAN relaxed in our DFT code, in a cell that a learned potential had quenched. A defect's structure is a minimum from a search about one site. It needn't be the lowest there, nor its charge the stable one. The cell has one defect for about 100 O, and a uniform background cancels any charge. Its O are matched to the perfect film's by the least movement, which also names any vacant site, and a distance from the defect is from the nearest of that site and its H. r²SCAN and LAK are meta-GGAs, and HSE06 is a screened hybrid. A quadrupole coupling, as NMR sees it, is C_Q = eQV_zz/h, where V_zz is the largest principal value in size of the electric field gradient at the nucleus, with the atoms at rest and no spin. η is that tensor's asymmetry, from 0 to 1, and near 1 the sign of C_Q means little. Q is 2.85783 for ²H, −25.58 for ¹⁷O, 772 for ¹¹⁵In, 107 for ⁷¹Ga and 122 for ⁶⁷Zn, in mb (Pyykkö, Mol. Phys. 116, 1328, 2018), the last good to 8%. The cores are frozen, so their polarisation is left out. The atoms described are any H, any hydroxyl's O, the nearest metal to any H on metal and, where electrons are trapped, the nearby metal or pair of metals whose spheres gain most s electrons in r²SCAN. Beside an H, those must also match the metals that hold the electrons in our DFT code. If that leaves no O or no metal, the most changed one is added, which is that within 4 Å whose 1s level the defect moves most, up or down. In, Ga and Zn count as bonded to O within 2.65, 2.35 and 2.5 Å, and to H within 2.45, 2.2 and 2.25, and H to O within 1.3.", "film's_making": "The film is modelled by 8 cubic, periodic and stoichiometric cells of 171 atoms, with no surface and no hydrogen of their own. A learned potential cooled each from a melt, at 10 K/ps from 1,900 to 700 K, at no pressure. r²SCAN relaxed the cells to zero pressure, though a cube keeps a shear stress of about 1 GPa, and aged them: it put a vacancy (neutral, and +2) or a proton at each O, or a hydride beside each metal atom, relaxed, undid that and relaxed again, and kept any form that was over 0.04 eV lower with no O–O or metal–metal bond. A wider search can still find lower ones. A sputtered or ALD film isn't made so, and its structure may differ.", "known_errors": "Against PySCF's r²SCAN with all electrons in 11 small molecules, the gradients at In, Ga and Zn were on average 10 to 12% too small with the usual potentials, and 2 to 4% with semicore ones, which free the next s and p shells. With either they were about 4% too small at O, and 3% too large at H. In four cells of amorphous InGaZnO₄, semicore potentials raised In's by 10%, Ga's by 9% and Zn's by 4%. No value here is corrected for that. In five defects' cells with the usual potentials, a cutoff of 600 eV or four k-points moved an element's in r²SCAN by under 1% on average. No larger cell was tried, and no second code has repeated a film.", "lab_check": "Against seven measured couplings of Zn, Ga and O in crystalline oxides and hydroxides, r²SCAN's median miss was 20%, which misses our bar of 15%, LAK's 20% and HSE06's 18%. r²SCAN's were 20 to 26% too small at three Ga, 43% at the one Zn, and up to 17% too large at three O. With semicore potentials, which we tried afterwards, its median miss was 18%. We found none at In or H, or in a film.", "series": "Quadrupole couplings: single H atoms in oxygen vacancies in amorphous In–Ga–Zn oxide (In:Ga:Zn = 1:2:1)", "cell": {"name": "cell 2, site 80", "atoms_with_no_defect": "In18 Ga36 Zn18 O99", "side_Å": 12.88, "film's_density_g/cm³": 5.66}, "charge": "−1", "hydrogen_is": "H on metal", "metals_about_the_vacant_site_in_the_perfect_film": "InGa2", "atoms_within_4_Å_of_the_defect_or_described_below,_by_their_numbers_in_this_cell,_xyz_in_Å": "the vacant site: -0.62 -0.44 1.54; H 170: 0.00 0.00 0.00; Ga 42: -0.61 1.34 0.61; In 1: 0.65 -1.42 1.87; Ga 39: -2.03 -1.44 1.81; Zn 66: 0.68 -0.93 -1.54; O 73: -2.12 0.92 -0.50; O 115: 1.75 0.77 -1.45; O 131: 2.11 -1.18 0.28; O 117: 1.20 1.91 1.29; O 137: -1.54 2.24 1.98; O 150: -1.15 -1.75 -1.96; Ga 40: -2.11 -0.24 -1.98; O 127: -3.24 -0.38 2.83; O 109: -2.85 -1.82 0.14; O 103: 0.85 0.27 4.13; Ga 34: 3.06 0.31 -0.24; O 89: -0.53 3.07 -0.32; O 108: 0.54 -3.38 0.94; O 118: -2.02 -3.21 2.50; O 87: -1.06 0.81 -3.12; O 154: 2.53 -1.45 2.92; O 130: 1.51 -2.57 -2.08; In 8: -1.32 2.62 -2.17; In 13: -3.33 1.75 3.00; Ga 31: 0.96 3.66 0.67; Ga 29: -0.97 -4.33 1.39; In 5: 2.01 1.95 3.17; O 166: -1.41 -2.04 5.03; In 12: 2.33 -3.25 -0.19", "about_this_form": ["A wider search in r²SCAN has since found a lower form at this site and charge.", "Its H is bonded as at charge +1, and metals nearby trap the two further electrons. Except in Ga-rich films with no In, such forms nearly always lie over their site's form at +1 in HSE06, even with the Fermi level at the conduction edge."], "nuclei": [{"nucleus": "²H of atom 170", "is": "an H on metal", "neighbours_(and_how_many_O_each_metal_has)": "Ga at 1.60 Å (4 O), Zn at 1.92 Å (4 O), In at 2.43 Å (3 O); nearest O at 2.37 and 2.40 Å", "C_Q_MHz": {"r²SCAN": 0.076, "LAK": 0.079, "HSE06": 0.078}, "η": {"r²SCAN": 0.19, "LAK": 0.19, "HSE06": 0.2}}, {"nucleus": "¹⁷O of atom 73", "is": "the most changed O within 4 Å", "neighbours_(and_how_many_O_each_metal_has)": "Ga at 1.88 Å (4 O), Ga at 1.93 Å (4 O), In at 2.11 Å (6 O), In at 2.51 Å (6 O)", "from_the_defect_Å": 2.37, "in_the_perfect_film": "Ga at 1.88 Å (5 O), Ga at 1.91 Å (5 O), In at 2.24 Å (6 O), In at 2.41 Å (6 O)", "moved_from_there_Å": 0.19, "in_the_perfect_film_in_r²SCAN": {"C_Q_MHz": 3.46, "η": 0.66}, "C_Q_MHz": {"r²SCAN": 3.29, "LAK": 3.14, "HSE06": 3.43}, "η": {"r²SCAN": 0.32, "LAK": 0.33, "HSE06": 0.3}}, {"nucleus": "⁷¹Ga of atom 42", "is": "the nearest metal to an H on metal", "neighbours": "O at 1.88, 1.93, 1.96 and 2.02 Å; H at 1.60 Å; nearest metal Ga at 2.80 Å", "from_the_defect_Å": 1.6, "in_the_perfect_film": "O at 1.85, 1.89, 1.91, 1.93 and 2.09 Å; nearest metal Ga at 2.85 Å", "moved_from_there_Å": 0.29, "in_the_perfect_film_in_r²SCAN": {"C_Q_MHz": 12.7, "η": 0.47}, "C_Q_MHz": {"r²SCAN": -25.3, "LAK": -25.6, "HSE06": -26.1}, "η": {"r²SCAN": 0.96, "LAK": 0.96, "HSE06": 0.95}}, {"nucleus": "¹¹⁵In of atom 1", "is": "a metal with a share of the trapped electrons", "neighbours": "O at 2.15, 2.17 and 2.18 Å; H at 2.43 Å; nearest metal Ga at 2.68 Å", "from_the_defect_Å": 1.63, "in_the_perfect_film": "O at 2.06, 2.08, 2.09, 2.11 and 2.53 Å; nearest metal In at 3.05 Å", "moved_from_there_Å": 0.44, "s_electrons_gained_in_r²SCAN": 0.15, "in_the_perfect_film_in_r²SCAN": {"C_Q_MHz": -213, "η": 0.81}, "C_Q_MHz": {"r²SCAN": -382, "LAK": -393, "HSE06": -406}, "η": {"r²SCAN": 0.47, "LAK": 0.45, "HSE06": 0.47}}, {"nucleus": "⁷¹Ga of atom 39", "is": "a metal with a share of the trapped electrons", "neighbours": "O at 1.90, 1.90 and 1.91 Å; nearest metal In at 2.68 Å", "from_the_defect_Å": 1.75, "in_the_perfect_film": "O at 1.85, 1.85, 1.86 and 1.88 Å; nearest metal Ga at 3.04 Å", "moved_from_there_Å": 0.29, "s_electrons_gained_in_r²SCAN": 0.08, "in_the_perfect_film_in_r²SCAN": {"C_Q_MHz": -5.9, "η": 0.84}, "C_Q_MHz": {"r²SCAN": 9.2, "LAK": 9.7, "HSE06": 9.2}, "η": {"r²SCAN": 0.77, "LAK": 0.97, "HSE06": 0.78}}], "other_atoms_within_4_Å": {"columns": "the atom (and its neighbours), its distance from the defect in Å, C_Q in MHz in the perfect film in r²SCAN, the same here in r²SCAN, LAK and HSE06, and η here in r²SCAN", "rows": ["Zn 66 (4 O and 1 H, was 5 O) 1.92 28.4 29.5 30.3 30.2 0.59", "O 115 (Ga2Zn) 2.40 4.05 4.69 4.38 4.84 0.20", "O 131 (In2GaZn, was In2Ga) 2.44 5.50 4.23 4.08 4.37 0.77", "O 117 (InGa2) 2.60 4.59 4.57 4.33 4.75 0.31", "O 137 (InGa2) 2.87 4.32 5.50 5.24 5.69 0.29", "O 150 (InGaZn) 2.87 5.59 6.10 5.72 6.28 0.27", "Ga 40 (4 O, was 5 O) 2.90 -29.6 -22.9 -22.9 -23.8 0.27", "O 127 (InGaZn, was In2GaZn) 2.92 -3.84 -3.81 -3.65 -4.00 0.88", "O 109 (InGa2, was InGa3) 2.98 4.02 4.80 4.57 4.95 0.87", "O 103 (In2Ga) 3.06 3.56 3.77 3.53 3.98 0.18", "Ga 34 (4 O) 3.08 18.4 -18.6 -18.6 -19.2 0.73", "O 89 (InGa3) 3.13 -3.22 -3.51 -3.27 -3.70 0.45", "O 108 (In2Ga) 3.22 5.10 4.48 4.10 4.75 0.96", "O 118 (InGa2) 3.25 4.66 4.67 4.37 4.85 0.09", "O 87 (InGaZn, was InGaZn2) 3.40 3.67 4.44 4.13 4.67 0.37", "O 154 (In2Ga) 3.58 4.61 5.00 4.62 5.24 0.46", "O 130 (InGaZn) 3.64 4.47 -3.90 -3.72 -4.00 0.75", "In 8 (6 O) 3.65 173 200 199 210 0.37", "In 13 (5 O) 3.78 -212 -248 -245 -262 0.67", "Ga 31 (4 O) 3.84 17.7 19.0 19.1 19.6 0.57", "Ga 29 (4 O) 3.91 17.2 16.4 16.5 17.0 0.38", "In 5 (5 O) 3.91 -268 -281 -279 -296 0.41", "O 166 (InGaZn) 3.91 4.28 3.86 3.54 4.04 0.66", "In 12 (6 O) 4.00 -82 101 99 107 0.99"]}, "run_times": ["r²SCAN ground state, with core levels and field gradients, in VASP, 2 runs (171 atoms): 555 to 745 s each on 16 vCPUs (AMD EPYC).", "LAK ground state, with core levels and field gradients, in VASP (171 atoms): 632 s on 16 vCPUs (Intel Xeon).", "HSE06 ground state, with core levels and field gradients, in VASP (171 atoms): 4,489 s on 16 vCPUs (AMD EPYC)."]}